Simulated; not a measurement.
{"formula": "MgZn2N2", "space_group": "P-3m1", "property": "point defect", "of": {"defect": "N on Zn's site"}, "method": {"name": "r²SCAN supercell at one k-point, searched from several starting structures in PBEsol, relaxed in VASP, given its energies by single points in our DFT code, corrected for its size, and set against HSE06's band edges", "program": "VASP 6.6.1 for the supercells' structures, with our DFT code for their energies, our DFT code for the band edges and the permittivity, and pydefect 0.10.1 for the correction", "known_error": "This sort of defect wasn't checked systematically, but donors' levels deeper than 0.1 eV were 0.4 eV from measured ones on average, and anion vacancies' 0.6 eV; formation energies were 0.5 eV off for Schottky and Frenkel pairs, nearly all in halides, and a like calculation of neutral oxygen vacancies was 0.8 eV off. All those tests but the oxygen vacancies' had VASP's energies for the supercells, and not our DFT code's. The cells weren't relaxed again in our DFT code, which would usually change the energies only slightly."}, "notes": ["Charges from +3 to −3 were calculated, in a supercell of 90 atoms whose images lie 9.9 Å apart. There, at one mean-value k-point, away from Γ, VASP relaxed 30 defect structures with PBEsol, and then, with r²SCAN, the best at each charge that the defect held. A relaxation stops, often at its first step in the second functional, once it is predicted to gain under 4 meV more in the first or 8 meV in the second, and that gain is counted. One that runs out of steps may have up to 50 meV left. The size correction (after Kumagai and Oba) uses a static permittivity of 18 to 59 by axis."], "caution": "Some of these results are doubtful; see the notes after them.", "values": {"host_band_gap_eV": 1.45, "stable_charges": [3, 0, -1], "further_charges_may_be_stable": true, "transition_levels": [{"charges": "+3/0", "above_valence_band_eV": 0.43, "below_conduction_band_eV": 1.02}, {"charges": "0/-1", "above_valence_band_eV": 0.92, "below_conduction_band_eV": 0.53}], "formation_energy_with_fermi_level_at_valence_band_top_eV": {"+3": 1.59, "+1": 2.53, "0": 2.89, "-1": 3.81, "-2": 5.3, "-3": 7.22}, "formation_energy_with_fermi_level_in_mid_gap_eV": 2.89, "growth_for_these_energies": {"chemical_potentials_from_elements_at_0_K_eV": {"N": -0.07, "Zn": 0.0}, "in_equilibrium_with": ["the phases into which the crystal would decompose, in its place", "elemental Zn", "solid Zn₃N₂ from the Materials Project"]}, "unpaired_electrons": {"+3": 0, "0": 1, "-1": 2}}, "structure": {"cell": {"a": 3.309, "c": 5.73}, "sites": [["Mg", "1a", 0, 0, 0], ["Zn", "2d", "1/3", "2/3", 0.3476], ["N", "2d", "1/3", "2/3", 0.7665]], "relaxed_in": "r²SCAN", "starting_structure": "a calculated one from the Alexandria database"}, "ground_state": {"method": "r²SCAN", "program": "our DFT code", "energy_above_hull_meV_per_atom": 30, "magnetic_order": "none"}, "notes_on_the_results": {"notes": ["Aligned by the mean electrostatic potential, HSE06's valence-band top lies 0.64 eV below r²SCAN's, and its conduction-band bottom 0.10 eV above r²SCAN's, whose gap is 0.71 eV with the supercell's settings. Unless it is said below, a deep level stays put while those edges move, so its depth changes by that edge's shift.", "The formation energies and levels are from single points in our DFT code with r²SCAN, at the same k-point, on the structures that VASP relaxed: the perfect cell's and the defect's at charges of +3, +2, +1, 0, −1, −2 and −3, and also as the trapped electron distorts it. The elements' energies are our DFT code's too, as the chemical potentials are. The structures, the spins, the orbitals that decide which states count and the relaxation that follows a capture are VASP's. So are r²SCAN's own gap and band edges above.", "The level (+3/0) takes more than one electron at once (negative U), and there the charge +2 lies 0.56 eV higher with its electron self-trapped (and its self-interaction taken out) and +1 lies 0.08 eV higher.", "At a charge of +3, it has 3 N at 1.37 Å, where Zn had 4 N at 2.02 to 2.40 Å (of which 1 N is now 3.06 Å away), and lies 0.5 Å off the site. At a charge of 0, with one unpaired electron and 71% of the atoms' spin on two N, it has 1 N at 1.20 Å, where Zn had 4 N at 2.02 to 2.40 Å (of which 3 N are now 2.81 to 3.76 Å away), and lies 1.6 Å off the site, and one Mg atom has moved 1.0 Å towards the defect's site. At a charge of −1, with two unpaired electrons and 70% of the atoms' spin on two N, it has 1 N at 1.30 Å, where Zn had 4 N at 2.02 to 2.40 Å (of which 3 N are now 2.92 to 3.88 Å away), and lies 1.7 Å off the site, and one Mg atom has moved 1.2 Å towards the defect's site.", "At a charge of +1 it or the atoms near it can rearrange, but the best such structure that was found misses being stable by 0.08 eV where it comes nearest: it has 2 N at 1.33 to 1.36 Å, where Zn had 4 N at 2.02 to 2.40 Å (of which 2 N are now 2.72 to 3.43 Å away), and lies 1.1 Å off the site, and one N atom has moved 0.9 Å towards the defect's site.", "By these energies the crystal can't form from N₂ at 1000 K and 1 bar (−1.03 eV for N), so, of the growths that its competing phases allow, the one that needs the least of that gas is taken, whether or not it is the best. These energies put the crystal 30 meV per atom above its competing phases of other formulas, so it is taken as level with them, which narrows the chemical potentials' range or fixes them.", "At a charge of −1 the defect can capture a hole from the valence-band top, which frees 0.92 eV. Its luminescence isn't settled, since with the atoms held the charge of 0 didn't stay on the defect, so these numbers are only for information. The atoms then move, by 2.9 amu^½ Å in mass-weighted distance, and give 0.48 eV to phonons, so the emission peaks at 0.44 eV. Of that relaxation, 0.13 eV is the correction for the cell's size, mostly for the ions' polarisation beyond it. The motion and its forces are only those within the cell. By the forces that set off that motion, the phonons' mean energy is 52 meV, and so the Huang–Rhys factor is 9.3. That makes the band 0.37 eV wide at half its height in the cold, and 0.43 eV at 300 K. The two states' parabolas cross 0.10 eV up, which is the classical barrier to capture without light. Any error in HSE06's gap passes into these energies.", "With the Fermi level at the valence-band top, the formation energy is 2.58 eV at a charge of +2. By these runs that charge is never stable.", "The level (+3/0) lies inside r²SCAN's own valence band, and would leave the gap if it moved with that edge to HSE06's. Each charge's spin was chosen at a k-point that splits degenerate levels, and in PBEsol unless another came close there, so a higher one may be the true one. Only the nearest neighbours are listed, so longer bonds may be left out.", "The remaining notes are on the crystal's structure and ground state.", "At its size, the gap in r²SCAN is typically 20 to 40% too narrow, by our tests, and can be under half the real one."]}, "run_times": {"this_property": ["Our DFT code, r²SCAN single point (5 atoms, 196 k-points): 4 s on 4 vCPUs (AMD EPYC).", "Our DFT code, HSE06 single point (5 atoms, 320 k-points): 12 s on 16 vCPUs (AMD EPYC).", "Our DFT code, r²SCAN single point with band energies (5 atoms, 375 k-points, bands at 4 k-points): 5 s on 4 vCPUs (AMD EPYC).", "Our DFT code, r²SCAN DFPT Γ-point phonons, permittivity and Born charges with their ground state (5 atoms, 847 k-points, further k-points of its own for the field's response): 34 s on 4 vCPUs (Intel Xeon 6975P-C).", "pydefect, finite-size charge corrections, 40 runs: 2 to 6 s each on 4 vCPUs (AMD EPYC), summing to 1.7 min.", "Our DFT code, r²SCAN single point, 9 runs (90 atoms, 1 k-point): from 32 s (charged cell) to 91 s (spin-polarised, charged cell) on 4 vCPUs (Intel Xeon), summing to 8.6 min.", "Our DFT code, r²SCAN single point with band energies (5 atoms, 375 k-points, bands at 28 k-points): 5 s on 4 vCPUs (Intel Xeon).", "Its runs, timed or not, include those on the perfect crystal, and any on an element, but not those behind its hull of competing phases."]}}